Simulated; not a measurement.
{"formula": "Sc3InAl2", "space_group": "P4/mmm", "property": "orbital make-up of the electronic states", "method": {"name": "r²SCAN, with Löwdin's projections of the states", "program": "our DFT code", "known_error": "In our tests on 61 crystals, our DFT code and VASP agreed within 0.05 eV on a centre and 1 point on a share nine times in ten, but another choice of orbitals often changes a share by 10 to 60% of itself, and typically moves a centre by 0.1 eV, or by 0.3 for an early metal's d and 0.7 for a metal's p."}, "notes": ["Our DFT code projects the states on free atoms' orbitals, made orthogonal by Löwdin's method, and our own script averages over energy, so counts and shares are approximate.", "A shell's centre is the mean energy of the middle 80% of its filled states, over all its element's atoms, and its marks are the means around their 10% and 90% points. Its count includes its share of the bonds, so a formally empty shell has one too.", "Energies are from the Fermi level, and states are counted down to −17 eV. A shell may have gaps between its marks, so its centre is a mean and needn't be a level. Weight in a distant band can pull a mark far out, and the centre too.", "Densities of states are of both spins, and are converged to about 5%, except beside narrow peaks and in dips. Those at the Fermi level are averaged over about 0.1 eV, so beside a steep edge they take in its tail.", "The rest of the states lies in shells that aren't named, such as most elements' outer s, or in no orbital, as between the atoms. Most metals' empty p shells aren't projected on, so their neighbours' counts and shares take in part of that weight.", "The d shell of Sc is wide enough to take in part of the neighbours' states, so its weight in the filled states and at the Fermi level can be too high.", "These states are calculated without spin–orbit coupling, which would split In 5p."], "caution": "The crystal's structure or ground state is in some doubt; see the notes after the results.", "values": {"filled_shells": {"Sc 3d": {"electrons_per_atom": 1.9, "centre_eV": -1.56, "lower_mark_eV": -4.5, "upper_mark_eV": -0.3}, "In 5s": {"electrons_per_atom": 1.1, "centre_eV": -5.96, "lower_mark_eV": -8.4, "upper_mark_eV": -2.7}, "In 5p": {"electrons_per_atom": 2.4, "centre_eV": -2.67, "lower_mark_eV": -6.5, "upper_mark_eV": -0.7}, "Al 3p": {"electrons_per_atom": 2.5, "centre_eV": -2.47, "lower_mark_eV": -5.7, "upper_mark_eV": -0.8}}, "states_at_the_fermi_level_per_eV_per_atom": 0.49, "mean_states_per_eV_per_atom_in_ranges_from_the_fermi_level": {"−1.5 to 0 eV": 0.61, "−0.3 to 0 eV": 0.45, "0 to 0.3 eV": 0.6, "0 to 1.5 eV": 0.73}, "shares_at_the_fermi_level_percent": {"Sc 3d": 75, "Al 3p": 9, "In 5p": 7, "the rest": 9}, "states_at_the_fermi_level_per_eV_per_atom_of_its_element": {"Sc 3d": 0.73, "In 5s": 0.008, "In 5p": 0.21, "Al 3p": 0.13}}, "structure": {"cell": {"a": 3.093, "c": 12.734}, "sites": [["Sc", "1a", 0, 0, 0], ["Sc", "2g", 0, 0, 0.3205], ["In", "1d", 0.5, 0.5, 0.5], ["Al", "2h", 0.5, 0.5, 0.1616]], "relaxed_in": "r²SCAN", "starting_structure": "a calculated one from the Alexandria database"}, "ground_state": {"method": "r²SCAN", "program": "our DFT code", "energy_above_hull_meV_per_atom": 8, "magnetic_order": "antiferromagnetic", "kind_of_order_is_decided_in_this_method": false}, "notes_on_the_results": {"notes": ["Within 1.5 eV of the Fermi level the density of states, per eV and atom and averaged over about 0.1 eV, is highest (0.93) at +0.95 eV. Within 1.5 eV of the Fermi level it is lowest (0.42) at −0.10 eV.", "The remaining notes are on the crystal's structure and ground state.", "The magnetic order is undecided, since the lowest states are too close to rank with confidence. DFT often gives a metal weak moments that the real one lacks, so this one's may not be real."]}, "run_times": {"this_property": ["Our DFT code, r²SCAN single point with density of states (12 atoms, 363 k-points, 1,323-point k-mesh for the density of states, spin-polarised): 25 s on 16 vCPUs (AMD EPYC)."]}}